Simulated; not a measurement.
{"formula": "C18H18N8Pd", "space_group": "P-1", "property": "Bader charges", "method": {"name": "r²SCAN+rVV10, with Bader's analysis of the density", "program": "our DFT code", "known_error": "In our tests on over 100 crystals, our DFT code's and VASP's mean charges of an element differed by 0.01 e in the median, and by about 0.3 e at most, in perchlorates, where our DFT code's match a calculation with all the electrons."}, "notes": ["Sites are numbered by element in the order of the structure's list, and are given only where an element's atoms differ by 0.05 e or more.", "A Bader charge is not an oxidation state: in a salt it's usually smaller, and in an alloy it also counts how the atoms share the space.", "Our own script averages the atoms' charges, and gives any maximum of the density on a bond between two like atoms of a non-metal or metalloid to those atoms.", "The remaining notes are on the crystal's structure and ground state.", "In a crystal of molecules, the gap in r²SCAN+rVV10 was typically 35 to 45% narrower than by G₀W₀ in our tests."], "structure": {"cell": {"a": 4.541, "b": 9.453, "c": 10.408, "alpha": 69.39, "beta": 87.15, "gamma": 78.13}, "sites": [["Pd", "1a", 0, 0, 0], ["C", "2i", 0.0051, 0.1467, 0.566], ["C", "2i", 0.0424, 0.3471, 0.1706], ["C", "2i", 0.0619, 0.0747, 0.7065], ["C", "2i", 0.1207, 0.474, 0.2138], ["C", "2i", 0.2496, 0.7378, 0.4785], ["C", "2i", 0.3128, 0.2287, 0.1688], ["C", "2i", 0.3111, 0.9509, 0.7702], ["C", "2i", 0.3686, 0.7716, 0.2444], ["C", "2i", 0.4388, 0.6964, 0.383], ["N", "2i", 0.1233, 0.8827, 0.201], ["N", "2i", 0.3239, 0.8954, 0.9083], ["N", "2i", 0.4358, 0.2201, 0.051], ["N", "2i", 0.463, 0.1246, 0.2831], ["H", "2i", 0.0639, 0.6043, 0.9314], ["H", "2i", 0.0756, 0.4337, 0.7963], ["H", "2i", 0.1203, 0.7094, 0.7597], ["H", "2i", 0.1608, 0.1118, 0.4949], ["H", "2i", 0.2037, 0.4275, 0.3204], ["H", "2i", 0.2955, 0.5256, 0.1492], ["H", "2i", 0.3027, 0.6814, 0.5872], ["H", "2i", 0.3586, 0.3921, 0.5856], ["H", "2i", 0.5066, 0.7452, 0.1643]], "relaxed_in": "r²SCAN+rVV10", "starting_structure": "a measured one from the Crystallography Open Database"}, "values": {"mean_charges_e": {"Pd": 0.86, "C": 0.34, "N": -1.0, "H": 0.06}, "charges_of_unlike_sites_e": {"C1": 0.0, "C2": 0.05, "C3": 0.49, "C4": -0.02, "C5": -0.02, "C6": 1.02, "C7": 1.04, "C8": 0.5, "C9": -0.02, "N1": -1.27, "N2": -0.77, "N3": -0.72, "N4": -1.26, "H1": 0.04, "H2": 0.01, "H3": 0.02, "H4": 0.14, "H5": 0.0, "H6": 0.02, "H7": 0.08, "H8": 0.06, "H9": 0.16}, "mean_basin_volumes_Å3": {"Pd": 18.8, "C": 9.2, "N": 13.5, "H": 6.4}}, "ground_state": {"method": "r²SCAN+rVV10", "program": "our DFT code", "energy_above_hull_meV_per_atom": 184, "magnetic_order": "none"}, "notes_on_the_results": {"notes": ["The remaining notes are on the crystal's structure and ground state.", "Its volume ends 6% smaller than in the measured structure from which it began. The calculation leaves out thermal and zero-point expansion."]}, "run_times": {"this_property": ["Our DFT code, r²SCAN+rVV10 single point with Bader charges (45 atoms, 96 k-points): 25 s on 16 vCPUs (AMD EPYC)."]}}